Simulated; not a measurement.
{"formula": "MnRh4In3", "space_group": "P4/mmm", "property": "phonon-limited electrical resistivity", "method": {"name": "Harmonic phonons and their coupling to each spin's electrons by linear response in PBEsol, without spin–orbit coupling, and then the Boltzmann equation with the spins held in the ground state's order, whose result our own script scales to the converged plasma energies", "program": "dft", "known_error": "It leaves out magnons and disorder of the spins, and in our tests it gave 0.24 to 0.79 times the measured resistivities of seven magnets that are ordered at 300 K, and Fe's current a polarisation of 21%, against 77% measured in a film (arXiv:2412.20531)."}, "notes": ["The mesh of phonons stands for a supercell 13 Å wide.", "The resistivity that is given without an axis is the inverse of the conductivity's mean over directions, any mean free path is a mean too, and each plasma energy a root mean square.", "The current is shared between the spins by Ziman's formula, as if only phonons scattered, and no collision flipped a spin.", "Magnons and disorder of the spins are left out. They add to the resistivity and mix the two spins' currents, the more so the nearer the ordering temperature is, which isn't calculated here.", "A magnet's phonons are interpolated plainly, with no correction from the mesh for the Fermi surface, which can put λ a fifth or more off.", "These numbers are for spins that are held in order, which can itself make directions differ. If the real crystal orders only below 300 K, or not at all, then at 300 K its current isn't polarised, and any disordered moments may scatter more than the phonons do.", "It's in PBEsol since we don't run r²SCAN's linear response on magnets.", "The remaining notes are on the crystal's structure and ground state.", "r²SCAN can give a metal moments that are too large, or that the real one lacks, and can choose the wrong order."], "caution": "Some of these results are doubtful; see the notes after them.", "values": {"resistivity_300K_microohm_cm": 6.8, "resistivity_by_axis_300K_microohm_cm": {"a": 6.6, "c": 7.3}, "current_weighted_mean_free_path_300K_nm": 36, "currents_spin_polarisation_towards_the_majority_percent": 7, "largest_size_of_that_polarisation_along_any_direction_percent": 8, "carriers_by_spin": {"majority": {"plasma_energy_eV": 2.9, "states_at_fermi_level_per_eV_per_atom": 0.11, "electron_phonon_coupling_lambda": 0.091, "transport_electron_phonon_coupling": 0.093}, "minority": {"plasma_energy_eV": 2.4, "states_at_fermi_level_per_eV_per_atom": 0.1, "electron_phonon_coupling_lambda": 0.071, "transport_electron_phonon_coupling": 0.073}}}, "structure": {"cell": {"a": 4.474, "c": 6.338}, "sites": [["Mn", "1a", 0, 0, 0], ["Rh", "4i", 0, 0.5, 0.2471], ["In", "1b", 0, 0, 0.5], ["In", "1c", 0.5, 0.5, 0], ["In", "1d", 0.5, 0.5, 0.5]], "relaxed_in": "r²SCAN", "starting_structure": "a calculated one from the Alexandria database"}, "ground_state": {"method": "r²SCAN", "program": "dft", "energy_above_hull_meV_per_atom": 0, "magnetic_order": "ferromagnetic"}, "notes_on_the_results": {"notes": ["The values aren't for the structure given, but for the one to which it relaxes again in PBEsol, where its volume is 1.9% smaller. The moments within its atoms' spheres are 7% below the ground state's, and its net moment is 4.56 μB per formula unit, against the ground state's 4.72.", "Any mean free path isn't scaled to the converged plasma energies, and its convergence wasn't checked. With an eighth of the points on the mesh for the Fermi surface, the resistivity differs by up to 1%. For any spin that carries much of the current, the full mesh's density of states is within 3% of the converged one. The phonons' own mesh wasn't refined. At q = (0.5, 0, 0), q = (0.5, 0, 0.5), q = (0.5, 0.5, 0) and q = (0.5, 0.5, 0.5) in the reciprocal axes of the cell that is given, where a distortion would double the primitive cell, the phonons are merely interpolated, so an instability there could be missed."]}, "run_times": {"this_property": ["PBEsol single point, 2 runs (8 atoms, spin-polarised): 10 s (72 k-points) and 33 s (720 k-points) on 4 vCPUs (Intel Xeon).", "PBEsol relaxation (8 atoms, 294 k-points, spin-polarised, 6 steps): 27 s on 4 vCPUs (Intel Xeon).", "PBEsol DFPT electron–phonon coupling with its ground state and Boltzmann resistivity (8 atoms, 486 k-points, 18-point q-mesh, 9,216-point fine k- and q-mesh, spin-polarised): 38 min on 60 vCPUs (Intel Xeon).", "Together these used 38 vCPU-hours."]}}